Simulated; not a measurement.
{"formula": "Pt2In3", "space_group": "P-3m1", "property": "surface energy and work function", "of": {"face": "(0 1 -1 1)", "termination": "In, with Pt at 0.47 Å beneath it as cut"}, "method": {"name": "r²SCAN on a slab", "program": "dft", "known_error": "In our r²SCAN tests, work functions were 0.2 eV too low on average and up to 0.7 (37 faces of 16 crystals), and five elements' mean surface energies within 21% of measurement; compounds' are untested."}, "notes": ["The surface stress is rough: in our test on one face of a metal, it went from 0.8 to 1.9 N/m with the mesh and the thickness.", "The cut breaks 19.2 Pt–In (2.79 to 2.85 Å), 16.0 In–In (3.12 to 3.28 Å) and 6.4 Pt–Pt (3.20 Å) bonds per nm², for the two new faces together.", "The slab is bare and stoichiometric. A learned potential (PET-OMat) chose its cut and starting positions, from which r²SCAN relaxed it. A reconstruction may have been missed, and no other thickness was tried.", "The values leave out spin–orbit coupling."], "structure": {"cell": {"a": 4.566, "c": 5.569}, "sites": [["Pt", "2d", "1/3", "2/3", 0.1623], ["In", "1a", 0, 0, 0], ["In", "2d", "1/3", "2/3", 0.6504]], "relaxed_in": "r²SCAN", "starting_structure": "a calculated one from the Materials Project", "slab": {"atoms": 25, "thickness_A": 16.1, "surface_cell": {"a": 4.57, "b": 7.2, "gamma": 108.5}}}, "values": {"surface_energy_J_per_m2": 0.87, "work_function_eV": 4.21, "tensile_surface_stress_averaged_over_directions_N_per_m": 1.5, "outer_atoms_move_out_from_slab_middle_A": {"In": -0.23}}, "ground_state": {"method": "r²SCAN", "program": "dft", "energy_above_hull_meV_per_atom": 14, "magnetic_order": "none"}, "run_times": {"this_property": ["The learned potential PET-OMat, first guess at the structure, which DFT may not use (5 atoms): 10 s on 4 vCPUs (Intel Xeon).", "The learned potential PET-OMat, screening and relaxations of candidate slabs, 3 runs (at most 112 atoms): from 20 s (1 face) to 2.1 min (13 faces) on 16 vCPUs (AMD EPYC), summing to 3.2 min.", "r²SCAN relaxation in a fixed cell, 4 runs (cell with vacuum, 4 steps): from 25 s (15 atoms, 64 k-points) to 3.5 min (40 atoms, 25 k-points) on 16 vCPUs (AMD EPYC), summing to 8.4 min.", "r²SCAN single point, 4 runs: from 33 s (10 atoms, 1,088 k-points) to 97 s (40 atoms, 64 k-points, cell with vacuum) on 16 vCPUs (AMD EPYC), summing to 3.8 min.", "r²SCAN single point, 4 runs: from 16 s (5 atoms, 12×12×12 k-mesh) to 96 s (5 atoms, 3,024 k-points) on 4 vCPUs, summing to 4.1 min.", "Together these used 4.4 vCPU-hours.", "These runs were for 4 cuts of its faces together."]}}